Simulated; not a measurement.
{"formula": "SrZn2F6", "space_group": "P-31m", "property": "phonon spectrum", "method": {"name": "harmonic phonons by finite displacements in r²SCAN", "program": "The DFT code for the forces and phonopy 4.13 for the interpolation, with our own scripts for the force constants and sums", "known_error": "In our tests of r²SCAN on insulators without moments, the highest optical frequency at Γ, without any longitudinal shift, was typically 1.3% from the measured one (91 crystals) and the entropy at 298 K 1.2% (62), with nine in ten within about 6 and 4%, but one soft polar mode was 30% too low."}, "notes": ["The force constants are from frozen waves at 8 distinct wavevectors, on a superlattice that is at least 14 Å across.", "The LO–TO splitting is from Born charges and ε∞ found by perturbation theory with r²SCAN.", "The optical frequencies at Γ are without the shift of the longitudinal modes.", "The sums over the modes are given whether or not the crystal survives to each temperature, and leave out anharmonicity and thermal expansion.", "An instability between the calculated wavevectors could be missed, as could a weak one to a uniform strain.", "The Debye temperature is that of a Debye spectrum with the same mean frequency, and can lie far from the usual one, which rests on the sound waves.", "The dispersion's lines are in the reciprocal axes of the conventional cell, and run from Γ up to the wave that doubles the primitive cell. A point with * is interpolated, which is least sure for the lowest branches, and can make a real mode imaginary. At ζ = 0 the longitudinal modes have their shift for that direction.", "The remaining notes are on the crystal's structure and ground state.", "The gap of a halide in r²SCAN is typically 25 to 35% too narrow, by our tests."], "values": {"has_imaginary_modes": false, "highest_frequency_cm-1": 465, "optical_frequencies_at_gamma_cm-1": [92, 115, 126, 126, 133, 133, 173, 173, 203, 228, 228, 229, 252, 252, 302, 302, 320, 320, 343, 351, 409, 409, 415, 450], "highest_longitudinal_frequency_at_gamma_cm-1": 465, "frequencies_at_zone_boundary_cm-1": {"L": [21, 62, 85, 96, 105, 117, 132, 139, 140, 150, 188, 194, 225, 230, 241, 247, 269, 308, 331, 336, 349, 356, 362, 379, 432, 436, 442], "M": [47, 58, 85, 100, 101, 112, 136, 148, 153, 177, 181, 193, 195, 218, 242, 255, 260, 296, 332, 337, 341, 350, 375, 403, 436, 437, 449], "A": [77, 77, 93, 98, 98, 114, 114, 122, 165, 181, 181, 184, 210, 230, 230, 245, 245, 304, 304, 328, 328, 354, 405, 405, 412, 456, 458]}, "dispersion_cm-1": {"(ζ, 0, 0)": {"ζ = 0": [0, 0, 0, 92, 115, 126, 126, 133, 151, 173, 191, 203, 228, 228, 229, 252, 252, 302, 304, 320, 343, 351, 409, 409, 415, 450, 455], "ζ = 1/4*": [32, 56, 88, 89, 94, 120, 131, 135, 136, 175, 191, 205, 211, 222, 238, 253, 261, 294, 317, 325, 342, 352, 394, 406, 426, 441, 455], "ζ = 1/2": [47, 58, 85, 100, 101, 112, 136, 148, 153, 177, 181, 193, 195, 218, 242, 255, 260, 296, 332, 337, 341, 350, 375, 403, 436, 437, 449]}, "(ζ, ζ, 0)": {"ζ = 0": [0, 0, 0, 92, 115, 126, 126, 133, 151, 173, 191, 203, 228, 228, 229, 252, 252, 302, 304, 320, 343, 351, 409, 409, 415, 450, 455], "ζ = 1/3*": [59, 59, 83, 83, 85, 112, 141, 158, 158, 185, 185, 200, 200, 208, 231, 231, 291, 291, 322, 343, 343, 353, 384, 384, 436, 444, 444], "ζ = 1/2": [47, 58, 85, 100, 101, 112, 136, 148, 153, 177, 181, 193, 195, 218, 242, 255, 260, 296, 332, 337, 341, 350, 375, 403, 436, 437, 449]}, "(0, 0, ζ)": {"ζ = 0": [0, 0, 0, 115, 126, 126, 131, 133, 133, 173, 173, 203, 228, 228, 231, 252, 252, 302, 302, 320, 320, 351, 409, 409, 415, 450, 465], "ζ = 1/4*": [44, 44, 65, 115, 115, 118, 127, 127, 143, 177, 177, 194, 224, 229, 229, 246, 246, 303, 303, 325, 325, 352, 407, 407, 414, 452, 462], "ζ = 1/2": [77, 77, 93, 98, 98, 114, 114, 122, 165, 181, 181, 184, 210, 230, 230, 245, 245, 304, 304, 328, 328, 354, 405, 405, 412, 456, 458]}}, "density_of_states": {"bin_width_cm-1": 25, "percent_of_modes": [0, 2, 6, 8, 8, 7, 5, 7, 8, 8, 2, 4, 5, 8, 4, 5, 3, 8, 2]}, "mean_frequency_cm-1": 237, "mean_frequency_by_element_cm-1": {"Sr": 135, "Zn": 193, "F": 269}, "debye_temperature_of_the_mean_frequency_K": 454, "widest_gap_cm-1": 0, "zero_point_energy_meV_per_atom": 44.1, "vibrational_free_energy_meV_per_atom": {"50 K": 44, "100 K": 41, "200 K": 26, "298 K": 3, "600 K": -111, "1000 K": -320}, "vibrational_entropy_J_per_K_mol_atoms": {"50 K": 2.6, "100 K": 8.3, "200 K": 19.1, "298 K": 27.4, "600 K": 43.6, "1000 K": 56.1}, "isochoric_heat_capacity_J_per_K_mol_atoms": {"50 K": 5.1, "100 K": 11.7, "200 K": 19.2, "298 K": 21.9, "600 K": 24.1, "1000 K": 24.6}, "isochoric_specific_heat_at_298_K_J_per_g_K": 0.594, "mean_on_site_force_constant_N_per_m": {"Sr": 119, "Zn": 187, "F": 97}, "rms_displacement_along_one_axis_at_298_K_Å": {"Sr": 0.103, "Zn": 0.101, "F": 0.131}, "rms_displacement_along_one_axis_at_0_K_Å": {"Sr": 0.043, "Zn": 0.044, "F": 0.068}, "rms_displacement_by_axis_at_298_K_Å": {"Sr": {"c": 0.086, "perpendicular to c": 0.11}, "Zn": {"c": 0.113, "perpendicular to c": 0.094}, "F": {"c": 0.137, "perpendicular to c": 0.128}}}, "structure": {"cell": {"a": 5.308, "c": 5.215}, "sites": [["Sr", "1a", 0, 0, 0], ["Zn", "2d", "1/3", "2/3", 0.5], ["F", "6k", 0.3648, 0, 0.2853]], "relaxed_in": "r²SCAN", "starting_structure": "a calculated one from the Alexandria database"}, "ground_state": {"method": "r²SCAN", "program": "dft", "energy_above_hull_meV_per_atom": 13, "magnetic_order": "none"}, "notes_on_the_results": {"notes": ["The zone's boundary is listed only where a wave doubles the cell. The softest mode there has 43% of its kinetic energy on Sr, 30% on F and 27% on Zn, and moves the atoms mostly perpendicular to c. Sr moves furthest.", "The spectrum has no gap wider than 6 cm⁻¹."]}, "run_times": {"this_property": ["r²SCAN single point, 29 runs: from 9 s (9 atoms, 96 k-points) to 38 s (18 atoms, 48 k-points) on 4 vCPUs (Intel Xeon), summing to 12 min.", "r²SCAN single point, 27 runs: from 9 s (27 atoms, 32 k-points) to 35 s (54 atoms, 16 k-points) on 16 vCPUs (Intel Xeon), summing to 10 min.", "r²SCAN DFPT permittivity and Born charges with their ground state (9 atoms, 81 k-points, further k-points of its own for the field's response): 14 s on 4 vCPUs (Intel Xeon 6975P-C).", "phonopy, phonon spectrum and thermal properties from given force constants (9 atoms): 4 s on 4 vCPUs (AMD EPYC).", "phonopy, phonon density of states from given force constants (9 atoms): 3 s on 4 vCPUs (AMD EPYC).", "phonopy, phonon dispersion from given force constants (9 atoms): 2 s on 4 vCPUs (AMD EPYC).", "Together these used 3.6 vCPU-hours."]}}